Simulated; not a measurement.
{"formula": "Sc3CuN", "space_group": "Imma", "property": "optical response and colour of a metal", "method": {"name": "r²SCAN", "program": "dft", "known_error": "In our tests on 21 metals, its reflectance near 633 nm missed the measured one by 4 percentage points in the median, but by 19 to 28 in copper, TiN and AuAl₂, and in an earlier test by 38 in VN."}, "notes": ["The spectrum is that of independent particles, without local fields or spin–orbit coupling. The free electrons' damping isn't calculated, but taken as 0.1 eV. The transitions between bands are smeared by 0.1 eV, and their lifetimes, which would smooth peaks and dips, are left out.", "A reflectance is a flat surface's at normal incidence, and the colour is that of its mirror reflection in daylight. They and ε are means over polarisations. The film is free-standing and has that mean ε, and the sunlight is AM1.5G. The sphere is far smaller than the wavelength, and a value for a range is a mean over photon energy.", "r²SCAN puts the filled d bands of Cu too high, so any transitions from them begin too low, in a true metal by some tenths of an eV.", "The lowest plasmon is taken as the first energy at which ε₁ rises through zero with an ε₂ under 2, or under 5 if that zero is sharp. The strongest peak of energy loss can lie far higher. Over 8 eV ε₁ often grazes zero, so the plasmon can be many eV wide, and another zero could have counted. Its energy hasn't been tested against measurement."], "structure": {"cell": {"a": 6.217, "b": 8.574, "c": 6.103}, "sites": [["Sc", "4e", 0, 0.25, 0.0895], ["Sc", "8g", 0.25, 0.5471, 0.25], ["Cu", "4e", 0, 0.25, 0.5125], ["N", "4a", 0, 0, 0]], "relaxed_in": "r²SCAN", "starting_structure": "a calculated one from the Open Quantum Materials Database"}, "values": {"unscreened_plasma_energy_of_free_electrons_eV": 2.51, "least_unscreened_plasma_energy_over_polarisations_eV": 2.27, "polarisation_of_plasmon_and_onset": "along a", "lowest_plasmon_eV": 12.78, "interband_onset_eV": null, "reflectance_percent": {"450 nm": 39, "550 nm": 41, "633 nm": 41, "650 nm": 41}, "permittivity_at_633_nm": {"ε1": 5.5, "ε2": 13}, "interband_ε2": {"0.5 eV": 17, "0.75 eV": 14, "1 eV": 16, "1.25 eV": 19, "1.5 eV": 15, "2 eV": 13, "3 eV": 11, "5 eV": 8.2}, "colour_CIELAB": {"L*": 70, "a*": 0, "b*": 1, "C*": 1}, "sunlight_absorbed_by_an_opaque_piece_percent": 56, "daylight_through_a_10_nm_film_percent": 34, "width_of_hyperbolic_range_eV": 0.0, "absorption_of_a_small_sphere_in_water_um2_per_um3": {"400 to 700 nm": 16, "700 to 1350 nm": 6.5}, "mean_interband_ε2_from_800_to_2500_nm": 16}, "ground_state": {"method": "r²SCAN", "program": "dft", "energy_above_hull_meV_per_atom": 1, "magnetic_order": "none"}, "notes_on_the_results": {"notes": ["The free electrons' plasma energy is 2.51 eV (2.8 along a, 2.5 along b and 2.3 along c). The plasmon is given for light polarised along a, where the crystal conducts best. That polarisation's ε₁ first rises through zero at 0.69 eV, but with an ε₂ of 13 that is too damped to count as a plasmon. The lowest zero that is sharp, or has little loss, is the plasmon at 12.78 eV.", "Up to 8 eV, the mean ε₂ of the transitions between bands has local peaks of 20 at 1.2 eV and 8.3 at 5.0 eV. For light polarised along a, the ε₂ of the transitions between bands is already over 1 at 0.3 eV, the lowest energy that is looked at, so no onset is given. A clear window, in which it stays under 1 just above the plasmon, is looked for only where the plasmon lies under 5 eV.", "At 633 nm, depending on the polarisation, it reflects 38% along a, 41% along b and 45% along c, a contrast of 7 points.", "Between 0.5 and 5 eV, a small sphere of it in water absorbs with its most prominent peak at 4.00 eV, where its cross-section for each volume is 48 μm² per μm³ and ε is 0.36 + 6.3i for the polarisation that absorbs most. The sphere's plasmon needs ε₁ near −3.5 and a small ε₂.", "From 3.36 eV to 4.13 eV, ε₁ is negative for one polarisation and positive for another, and that is the widest of several such stretches. But to count as hyperbolic it has to be larger in size than ε₂ in both, and no such range is 0.05 eV wide. Within that stretch it comes nearest at 3.52 eV, where ε is −0.35 + 9.5i along a, 2.0 + 9.8i along b and −0.75 + 9.1i along c.", "The remaining notes are on the crystal's structure and ground state.", "The crystal's relaxation began in space group P-1 with 10 atoms in the primitive cell, and ended within 0.03 Å of the higher symmetry of space group Imma."]}, "run_times": {"this_property": ["r²SCAN single point with independent-particle optics (10 atoms, 7×7×7 k-mesh, 79 empty bands, k·p interpolation between the k-points): 73 min on 4 vCPUs (AMD EPYC)."]}}